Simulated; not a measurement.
{"formula": "Hf5Mn7", "space_group": "P-3m1", "property": "relaxed structure and formation energy", "method": {"name": "r²SCAN", "program": "dft", "known_error": "On magnetic metals in our tests, it missed measured formation enthalpies by 0.08 eV per atom and volumes by 2% on average. Its competing phases and elements may have used any of our builds. Put on one zero, their energies agreed within 0.13 meV per atom in nine of ten, but about one magnetic run in fifty ended in another state."}, "notes": ["A learned potential took the relaxation's first steps, and DFT finished it. No distortion of lower symmetry was looked for, except any that an order of spins or orbitals brings, so the crystal may be unstable against one.", "The values with spin–orbit coupling rest on a further run, with no atom moved and the spins started along c. All the others leave it out.", "The hull is built from a list of measured and predicted phases of these elements, in the same method. Most of those were relaxed by a learned potential and then loosely by DFT, which in a few left the potential's cell as it was.", "In our tests the cohesive energies of 22 transition metals missed by 0.4 eV per atom on average, and a compound carries its elements' errors in proportion.", "The states at the Fermi level are averaged over about 0.1 eV.", "A label such as Hf1 counts that element's sites, in the structure's order.", "The formation energy is relative to hcp Hf and antiferromagnetic δ-Mn (lower in r²SCAN than its usual form).", "Our list of phases has no other structure of this formula, so none was compared.", "A non-collinear magnetic order, of which none was calculated, may be lower.", "r²SCAN can give a metal moments that are too large, or that the real one lacks, and can choose the wrong order.", "r²SCAN's large moments on Mn made several metals' volumes over 5% too large in our tests."], "caution": "Some of these results are doubtful; see the notes after them.", "values": {"formation_energy_eV_per_atom": -0.115, "energy_above_hull_meV_per_atom": 52, "cohesive_energy_eV_per_atom": 4.65, "band_gap_eV": 0.0, "states_at_fermi_level_per_eV_per_atom": 0.88, "unenhanced_sommerfeld_coefficient_mJ_per_K2_per_mol_of_atoms": 2.07, "density_g_per_cm3": 10.51, "volume_Å3_per_atom": 16.81, "magnetic_order": "antiferromagnetic", "kind_of_order_is_decided_in_this_method": true, "net_moment_μB_per_formula_unit": 0.0, "formation_energy_with_spin_orbit_eV_per_atom": -0.119, "band_gap_with_spin_orbit_eV": 0.0, "states_at_fermi_level_with_spin_orbit_per_eV_per_atom": 0.87, "dimensions_of_bonding": 3, "is_polar": false, "nearest_neighbours_Å": {"Mn–Mn": 2.51, "Hf–Mn": 2.71, "Hf–Hf": 3.07}, "neighbours": {"Hf1": "6 Mn at 2.71 Å and 6 Hf at 3.07 Å [icosahedron]", "Hf2": "7 Hf (3 at 3.07, 1 at 3.17 and 3 at 3.22 Å) and 9 Mn (6 at 3.09 and 3 at 3.13 Å)", "Hf3": "12 Mn (3 at 2.98, 6 at 3.02 and 3 at 3.06 Å) and 4 Hf (1 at 3.17 and 3 at 3.20 Å)", "Mn1": "6 Mn at 2.59 Å and 6 Hf at 3.06 Å [icosahedron]", "Mn2": "5 Mn (2 at 2.51, 1 at 2.59 and 2 at 2.70 Å) and 7 Hf at 2.71 to 3.13 Å [icosahedron]"}, "lowest_mixture_of_other_formulas": [{"formula": "HfMn2", "space_group": "P6_3/mmc", "share_of_atoms": 0.875, "formation_energy_eV_per_atom": -0.192, "structure_is_from": "the Materials Project"}, {"formula": "Hf", "share_of_atoms": 0.125}], "energy_above_that_mixture_meV_per_atom": 52}, "structure": {"cell": {"a": 5.219, "c": 8.552}, "sites": [["Hf", "1a", 0, 0, 0], ["Hf", "2d", "1/3", "2/3", 0.066], ["Hf", "2d", "1/3", "2/3", 0.4369], ["Mn", "1b", 0, 0, 0.5], ["Mn", "6i", 0.1727, 0.8273, 0.7412]], "relaxed_in": "r²SCAN", "before_relaxation": {"source": "a guess, made by putting other elements into another crystal's structure, and relaxing or resizing it with learned potentials", "space_group": "P-3m1", "cell": {"a": 5.276, "c": 8.318}, "sites": [["Hf", "1a", 0, 0, 0], ["Hf", "2d", "1/3", "2/3", 0.0669], ["Hf", "2d", "1/3", "2/3", 0.4396], ["Mn", "1b", 0, 0, 0.5], ["Mn", "6i", 0.1731, 0.8269, 0.7453]]}}, "notes_on_the_results": {"notes": ["The relaxed crystal is itself among the listed phases, one built by analogy with a form of Ti₅Mn₇.", "In its magnetic order, a distortion strains the crystal by up to 1.8% and shifts atoms by up to 0.09 Å, which is averaged out in the structure that is given."]}, "run_times": {"relaxation_and_ground_state": ["The learned potential PET-OMat, first guess at the structure, which DFT may not use (12 atoms): 10 s on 4 vCPUs (AMD EPYC).", "r²SCAN single point (12 atoms, 75 k-points, spin-polarised): 6.8 min on 4 vCPUs (Intel Xeon).", "r²SCAN single point (12 atoms, 288 k-points, spin-polarised, light settings): 31 s on 16 vCPUs (Intel Xeon).", "r²SCAN relaxation, 7 runs (spin-polarised): from 45 s (12 atoms, 288 k-points, 9 steps) to 3.5 min (24 atoms, 96 k-points, 7 steps) on 16 vCPUs (Intel Xeon), summing to 14 min.", "r²SCAN single point, 39 runs (spin-polarised): from 10 s (12 atoms, 288 k-points, light settings) to 3.8 min (24 atoms, 288 k-points) on 16 vCPUs, summing to 33 min.", "r²SCAN single point with band energies, 2 runs (24 atoms, 288 k-points, spin-polarised): 4.8 min (bands at 172 k-points) and 4.9 min (bands at 171 k-points) on 16 vCPUs (Intel Xeon).", "r²SCAN single point with density of states (24 atoms, 54 k-points, 432-point k-mesh for the density of states, spin-polarised): 57 s on 16 vCPUs (AMD EPYC).", "r²SCAN+SOC single point with density of states (24 atoms, 54 k-points, 432-point k-mesh for the density of states): 6.2 min on 16 vCPUs (AMD EPYC).", "Together these used 17 vCPU-hours."]}}